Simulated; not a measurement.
{"formula": "Mg2ZnAl", "space_group": "Amm2", "property": "plasma frequency and Fermi velocity", "method": {"name": "r²SCAN", "program": "The DFT code and BoltzTraP2 26.3.1", "known_error": "In our tests on 28 metals, its plasma frequencies missed the measured ones by 13% in the median and were mostly too high, most of all in the magnets Fe and FeSn, at 1.7 and 2.6 times the measured."}, "notes": ["BoltzTraP2 interpolated the bands from 478 irreducible k-points. The sums over the Fermi surface are at 300 K, without spin–orbit coupling. The plasma frequency is Drude's, unscreened. All electrons are taken to have one mean free path λ, which isn't calculated. Correlations that make electrons heavier are left out."], "structure": {"cell": {"a": 4.353, "b": 3.196, "c": 10.716}, "sites": [["Mg", "2a", 0, 0, 0], ["Mg", "2b", 0.5, 0, 0.3332], ["Zn", "2a", 0, 0, 0.7367], ["Al", "2b", 0.5, 0, 0.603]], "relaxed_in": "r²SCAN", "starting_structure": "a calculated one from the Alexandria database"}, "values": {"plasma_frequency_eV": 7.5, "rms_fermi_velocity_1e5_m_per_s": 10.9, "resistivity_times_mean_free_path_1e-16_ohm_m2": 10.2, "lowest_plasma_frequency_eV": 6.45, "highest_plasma_frequency_eV": 8.74, "resistivity_times_mean_free_path_along_best_axis_1e-16_ohm_m2": 8.01, "resistivity_times_mean_free_path_along_worst_axis_1e-16_ohm_m2": 13.3}, "ground_state": {"method": "r²SCAN", "program": "dft", "energy_above_hull_meV_per_atom": 43, "magnetic_order": "none"}, "notes_on_the_results": {"notes": ["The plasma frequency is 8.74 eV along b, 7.11 along a and 6.45 along c, with a root mean square of 7.50. On their own k-mesh, these sums have 0.33 states per eV and atom at the Fermi level.", "The resistivity times λ is 8.01 × 10⁻¹⁶ Ω m² along b, 10.6 along a and 13.3 along c, with a harmonic mean of 10.2."]}, "run_times": {"this_property": ["r²SCAN single point with band energies, 3 runs (4 atoms, 576 k-points): from 11 s (bands at 192 k-points) to 15 s (bands at 320 k-points) on 4 vCPUs (AMD EPYC), summing to 41 s.", "BoltzTraP2, band interpolation and Boltzmann transport, 2 runs (4 atoms, 3 bands): 9 s (192 irreducible k-points) and 9 s (478 irreducible k-points) on 4 vCPUs (AMD EPYC).", "Together these used 3.9 vCPU-minutes."]}}